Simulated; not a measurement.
{"formula": "LaMg2Cu2", "space_group": "I4/mmm", "property": "orbital make-up of the electronic states", "method": {"name": "r²SCAN, with Löwdin's projections of the states", "program": "our DFT code", "known_error": "In our tests on 61 crystals, our DFT code and VASP agreed within 0.05 eV on a centre and 1 point on a share nine times in ten, but another choice of orbitals often changes a share by 10 to 60% of itself, and typically moves a centre by 0.1 eV, or by 0.3 for an early metal's d and 0.7 for a metal's p."}, "notes": ["Our DFT code projects the states on free atoms' orbitals, made orthogonal by Löwdin's method, and our own script averages over energy, so counts and shares are approximate.", "A shell's centre is the mean energy of the middle 80% of its filled states, over all its element's atoms, and its marks are the means around their 10% and 90% points. Its count includes its share of the bonds, so a formally empty shell has one too.", "Energies are from the Fermi level, and states are counted down to −12 eV, or −17 for La 5d. A shell may have gaps between its marks, so its centre is a mean and needn't be a level. Weight in a distant band can pull a mark far out, and the centre too.", "Densities of states are of both spins, and are converged to about 5%, except beside narrow peaks and in dips. Those at the Fermi level are averaged over about 0.1 eV, so beside a steep edge they take in its tail.", "The d shell of La is wide enough to take in part of the neighbours' states, so its weight in the filled states and at the Fermi level can be too high.", "The f shell of La is empty in the free atom, so its count is mixed in from other states, and its weight in the filled states and at the Fermi level depends much on the projection."], "caution": "Some of these results are doubtful; see the notes after them.", "values": {"filled_shells": {"La 5d": {"electrons_per_atom": 2.5, "centre_eV": -1.91, "lower_mark_eV": -4.3, "upper_mark_eV": -0.2}, "La 4f": {"electrons_per_atom": 0.2, "centre_eV": -1.54, "lower_mark_eV": -3.5, "upper_mark_eV": -0.1}, "Cu 3d": {"electrons_per_atom": 9.8, "centre_eV": -3.13, "lower_mark_eV": -3.6, "upper_mark_eV": -2.7}}, "states_at_the_fermi_level_per_eV_per_atom": 0.66, "mean_states_per_eV_per_atom_in_ranges_from_the_fermi_level": {"−1.5 to 0 eV": 0.47, "−0.3 to 0 eV": 0.65, "0 to 0.3 eV": 0.67, "0 to 1.5 eV": 0.63}, "shares_at_the_fermi_level_percent": {"La 5d": 40, "Cu 3d": 5, "La 4f": 4, "the rest": 52}, "states_at_the_fermi_level_per_eV_per_atom_of_its_element": {"La 5d": 1.3, "La 4f": 0.13, "Cu 3d": 0.08}}, "structure": {"cell": {"a": 4.147, "c": 12.248}, "sites": [["La", "2a", 0, 0, 0], ["Mg", "4d", 0, 0.5, 0.25], ["Cu", "4e", 0, 0, 0.3987]], "relaxed_in": "r²SCAN", "starting_structure": "a calculated one from the Alexandria database"}, "ground_state": {"method": "r²SCAN", "program": "our DFT code", "energy_above_hull_meV_per_atom": 35, "magnetic_order": "none"}, "notes_on_the_results": {"notes": ["Within 1.5 eV of the Fermi level the density of states, per eV and atom and averaged over about 0.1 eV, is highest (0.88) at +0.75 eV. It stays above half of that from −1.03 to +1.28 eV. Within 1.5 eV of the Fermi level it is lowest (0.32) at −1.45 eV.", "The rest of the states lies in shells that aren't named, such as most elements' outer s, or in no orbital, as between the atoms. At the Fermi level it is so large that the named shells are a poor description. Most metals' empty p shells aren't projected on, so their neighbours' counts and shares take in part of that weight.", "The remaining notes are on the crystal's structure and ground state.", "Another structure of this formula, one from Alexandria in space group C2/m, lies 23 meV per atom below the crystal."]}, "run_times": {"this_property": ["Our DFT code, r²SCAN single point with density of states (5 atoms, 9×9×9 k-mesh, 17×17×17 k-mesh for the density of states): 14 s on 16 vCPUs (Intel Xeon)."]}}